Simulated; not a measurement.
{"material": "Pnma SrZrO₃(010) on Pnma SrRuO₃(010)", "what": "A dielectric film's permittivity, and the inverse capacitance of its ideal interface, calculated in r²SCAN+rVV10", "check_against_measurements": "The interface capacitance from this method failed its check against measurements, so it is only an ideal, abrupt interface's and shouldn't be taken for a real device's. On six measured capacitors it did worse than guessing, being about 60 m²/F too low for two of amorphous Al₂O₃, for which sapphire stood in, and from 7 too low to 9 too high for the others. The permittivities were far better than guessing, but also missed the bars that were set beforehand: the static one through a few crystals with soft modes, and the electronic one narrowly.", "cell": {"method": "Both lattices are from r²SCAN+rVV10 in VASP, and the electrode is strained to fit the film. This is the pair's smallest fit, whose faces needn't be those that would grow. The learned potential PET-MAD, with D3's dispersion, relaxed 32 placings and chose the endings and how the two lie. The potential has no spin, so it held the electrode rigid, with stand-ins for any Fe or Co. r²SCAN+rVV10 in our DFT code then relaxed the stack to 0.01 eV/Å, within any symmetry that it nearly had, and with the electrode's last 3 Å held where that potential left it. In DFT the electrode started as a ferromagnet. It wasn't searched for unstable modes, and nothing tests whether the two would react.", "film": {"bulk_lattice_lengths_A": [5.826, 8.203, 5.782], "atoms": 70, "thickness_between_outer_atoms_A": 26.9, "plane_at_the_interface_before_relaxing": "2 Sr and 2 O"}, "electrode": {"bulk_lattice_lengths_A": [5.531, 7.848, 5.568], "atoms": 30, "thickness_between_outer_atoms_A": 9.8, "plane_at_the_interface_before_relaxing": "4 O and 2 Ru", "strain_in_the_plane": "+4.6% and +4.5%"}, "shortest_distance_across": "1.94 Å, from the electrode's Ru to the film's O"}, "definitions": "The permittivity is along the film's normal. For a film of thickness t, 1/C per area is t/(ε ε₀) plus this one interface's inverse capacitance, and a capacitor's other interface adds its own. t counts from where the film would begin if all its atoms had the density of its middle, and each Å by which that plane is moved into the film adds 11.29/ε m²/F. A negative value only means that the film acts thinner than t. The added oxide thickness is the same quantity in Å of SiO₂. The electrode's imperfect screening is included. A small part of that, the Fermi level's rise within its bands, was worked out from its levels outside the program. Here t counts from 0.80 Å above the electrode's highest atom. Our DFT code's own output counts t from the input's dielectric_boundary, midway between the two sides, and lacks that small part, so it prints another value.", "with_relaxed_ions": {"method": "r²SCAN+rVV10, on 5×5 k-points with 0.15 eV of Gaussian smearing. A charged sheet over the film draws in 3×10¹² electrons per cm², and the values come from a straight line through the potential's change in the film. The ions relax in its field, at 0 K, with the film free along its normal and in shear but clamped in its plane. Constant forces cancel those that the first relaxation left.", "program": "Our DFT code (PAW, 500 eV)", "known_error": "The permittivity was a median of 4% from measurements at room temperature, on 39 crystals, but four of the five measured above 30 came out 18 to 110% too high. The inverse capacitance failed its check, and in trials on about 40 stacks a thicker film, a tighter relaxation or an electrode's finer k-mesh moved it by up to 0.8 m²/F, but for one that then fell into another structure.", "warnings": ["Some of these results are doubtful; see the notes after them."], "moment_of_the_cell_bohr_magnetons": 12.2, "errors_from_the_lines_bend_and_any_leak_alone": {"permittivity": 0.3, "inverse_capacitance_m2_per_F": 0.05}, "static_permittivity": 34.4, "inverse_interface_capacitance_m2_per_F": 0.7, "added_oxide_thickness_A": 0.3, "notes_on_the_results": {"warnings": ["So high a permittivity rests on a soft mode, and is very sensitive to the lattice and the temperature."]}}, "with_frozen_ions": {"method": "r²SCAN+rVV10, on 5×5 k-points with 0.15 eV of Gaussian smearing. A charged sheet over the film draws in 3×10¹² electrons per cm², and the values come from a straight line through the potential's change in the film. The ions are frozen.", "program": "Our DFT code (PAW, 500 eV)", "known_error": "The permittivity was 5% too high on average, against 36 measured crystals. This inverse capacitance wasn't compared with measurements. A k-mesh twice as fine moved it by up to 0.3 m²/F on ten electrodes. VASP repeated it within 0.5 on five of the six stacks that had a value in both codes.", "moment_of_the_cell_bohr_magnetons": 12.2, "errors_from_the_lines_bend_and_any_leak_alone": {"permittivity": 0.004, "inverse_capacitance_m2_per_F": 0.04}, "electronic_permittivity": 4.25, "inverse_interface_capacitance_m2_per_F": 0.0, "added_oxide_thickness_A": 0.0}, "bulk_crystal": {"method": "The dielectric response of the film's bulk crystal in r²SCAN+rVV10, along the film's normal, at 0 K and in a fixed cell", "program": "our DFT code", "known_error": "Against measurements, the electronic value was 5% too high on average (41 crystals). The static one was a median of 5% off (43), but up to 60% too high where a mode is soft, and over three times too high in rutile.", "pressure_at_this_lattice_GPa": -0.5, "static_permittivity": 36.0, "electronic_permittivity": 4.25}, "structure": {"about": "As relaxed above. The first 70 atoms are the film's.", "cell_in_the_plane_A": [[5.782, 0.0], [0.0, 5.826]], "symbols": "O O Zr Zr O O Sr Sr O O O O Zr Zr O O Sr Sr O O O O Zr Zr O O Sr Sr O O O O Zr Zr O O Sr Sr O O O O Zr Zr O O Sr Sr O O O O Zr Zr O O Sr Sr O O O O Zr Zr O O Sr Sr O O Sr Sr O O O O Ru Ru O O Sr Sr O O O O Ru Ru O O Sr Sr O O O O Ru Ru O O", "positions_A": "4.23 1.33 44.22; 4.42 4.24 44.22; 2.94 2.90 43.93; 5.71 -0.02 43.93; 1.49 4.39 43.70; 1.37 1.48 43.70; 2.82 0.06 42.10; 0.05 2.97 42.10; 3.30 2.82 41.98; 5.35 5.73 41.98; 1.24 1.62 40.26; 1.63 4.53 40.26; 0.00 5.77 39.91; 2.87 2.86 39.91; 4.50 4.16 39.59; 4.15 1.24 39.59; 2.93 5.61 37.90; 5.72 2.70 37.90; 2.43 2.99 37.88; 0.44 0.07 37.88; 4.12 1.22 36.17; 4.53 4.13 36.17; 2.88 2.88 35.84; -0.01 -0.03 35.84; 1.63 4.54 35.51; 1.23 1.62 35.51; 2.84 0.14 33.79; 0.03 3.06 33.79; 3.32 2.77 33.79; 5.33 5.68 33.79; 1.23 1.63 32.07; 1.64 4.54 32.07; -0.01 -0.03 31.75; 2.88 2.88 31.75; 4.53 4.13 31.42; 4.12 1.21 31.42; 2.92 5.61 29.70; 5.73 2.70 29.70; 2.44 2.99 29.70; 0.42 0.07 29.70; 4.12 1.22 27.98; 4.53 4.13 27.99; 2.88 2.88 27.66; -0.01 -0.04 27.66; 1.64 4.54 27.33; 1.23 1.63 27.33; 2.84 0.14 25.60; 0.03 3.06 25.61; 3.31 2.78 25.61; 5.33 5.68 25.61; 1.22 1.63 23.90; 1.64 4.55 23.86; -0.02 -0.03 23.57; 2.89 2.88 23.57; 4.54 4.12 23.24; 4.11 1.20 23.26; 2.92 5.62 21.49; 5.74 2.71 21.50; 2.48 2.93 21.52; 0.38 0.12 21.52; 4.08 1.18 19.62; 4.56 4.11 19.77; 2.85 2.87 19.48; 0.02 5.77 19.48; 1.73 4.64 19.32; 1.16 1.70 19.18; 2.91 5.77 17.37; -0.02 2.93 17.33; 3.10 3.08 17.42; 5.54 5.57 17.42; 5.62 2.91 6.00; 2.73 5.79 6.00; 2.88 2.57 6.00; 5.77 0.30 6.00; 4.13 4.52 7.65; 1.24 4.18 7.65; 5.75 5.80 7.86; 2.85 2.89 7.86; 1.58 1.27 8.08; 4.47 1.60 8.08; 0.08 2.88 9.80; 2.99 5.82 9.80; 2.85 3.26 9.77; 5.68 5.44 9.77; 4.40 1.52 11.50; 1.50 1.36 11.40; 2.86 2.89 11.69; 5.77 5.81 11.69; 1.35 4.27 11.91; 4.24 4.42 11.97; 5.71 2.91 13.59; 2.79 5.79 13.59; 2.76 2.55 13.61; 5.91 0.31 13.61; 4.24 4.42 15.21; 1.35 4.27 15.44; 5.75 5.81 15.50; 2.88 2.87 15.50; 1.50 1.36 15.81; 4.41 1.52 15.60"}, "run_times": ["structure search with the learned potential PET-MAD and D3 (100 atoms): 186 s on 16 vCPUs (AMD EPYC).", "r²SCAN+rVV10 relaxation of the stack in our DFT code (100 atoms): 505 s on 32 vCPUs (AMD EPYC).", "r²SCAN+rVV10 gating of the stack with frozen ions in our DFT code (100 atoms): 779 s on 32 vCPUs (AMD EPYC).", "r²SCAN+rVV10 gating of the stack with relaxed ions in our DFT code (100 atoms): 3,327 s on 60 vCPUs (Intel Xeon).", "r²SCAN+rVV10 dielectric response of the bulk crystal in our DFT code (20 atoms): 129 s on 16 vCPUs (AMD EPYC)."]}